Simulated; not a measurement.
{"formula": "Li2BaCd2Ge2", "space_group": "R-3m", "property": "orbital make-up of the electronic states", "method": {"name": "r²SCAN, with Löwdin's projections of the states", "program": "our DFT code", "known_error": "In our tests on 61 crystals, our DFT code and VASP agreed within 0.05 eV on a centre and 1 point on a share nine times in ten, but another choice of orbitals often changes a share by 10 to 60% of itself, and typically moves a centre by 0.1 eV, or by 0.3 for an early metal's d and 0.7 for a metal's p."}, "notes": ["Our DFT code projects the states on free atoms' orbitals, made orthogonal by Löwdin's method, and our own script averages over energy, so counts and shares are approximate.", "A shell's centre is the mean energy of the middle 80% of its filled states, over all its element's atoms, and its marks are the means around their 10% and 90% points. Its count includes its share of the bonds, so a formally empty shell has one too.", "In our tests against measurement (in arXiv:1505.05245 and arXiv:2007.11150), r²SCAN put the d states of Zn and Cd 1.6 to 3.2 eV too high.", "Energies are from the Fermi level, and states are counted down to −17 eV. A shell may have gaps between its marks, so its centre is a mean and needn't be a level. Weight in a distant band can pull a mark far out, and the centre too.", "Densities of states are of both spins, and are converged to about 5%, except beside narrow peaks and in dips. Those at the Fermi level are averaged over about 0.1 eV, so beside a steep edge they take in its tail.", "The rest of the states lies in shells that aren't named, such as most elements' outer s, or in no orbital, as between the atoms. Most metals' empty p shells aren't projected on, so their neighbours' counts and shares take in part of that weight.", "The empty d shell of Ba is projected on for the shares, and not for the counts.", "The d shell of Ba is wide enough to take in part of the neighbours' states, so its weight at the Fermi level can be too high.", "These states are calculated without spin–orbit coupling, which would split Ba 5p."], "values": {"filled_shells": {"Ba 5p": {"electrons_per_atom": 6.0, "centre_eV": -13.72, "lower_mark_eV": -13.9, "upper_mark_eV": -13.4}, "Cd 4d": {"electrons_per_atom": 10.0, "centre_eV": -9.12, "lower_mark_eV": -9.6, "upper_mark_eV": -8.6}, "Ge 4s": {"electrons_per_atom": 1.7, "centre_eV": -8.07, "lower_mark_eV": -9.7, "upper_mark_eV": -4.2}, "Ge 4p": {"electrons_per_atom": 4.1, "centre_eV": -1.81, "lower_mark_eV": -4.7, "upper_mark_eV": -0.6}}, "states_at_the_fermi_level_per_eV_per_atom": 0.24, "mean_states_per_eV_per_atom_in_ranges_from_the_fermi_level": {"−1.5 to 0 eV": 0.48, "−0.3 to 0 eV": 0.21, "0 to 0.3 eV": 0.21, "0 to 1.5 eV": 0.21}, "shares_at_the_fermi_level_percent": {"Ge 4p": 36, "Ba 5d": 31, "Cd 4d": 1, "Ge 4s": 1, "the rest": 31}, "states_at_the_fermi_level_per_eV_per_atom_of_its_element": {"Ba 5d": 0.53, "Cd 4d": 0.009, "Ge 4s": 0.008, "Ge 4p": 0.3}}, "structure": {"cell": {"a": 4.6, "c": 26.249}, "sites": [["Li", "6c", 0, 0, 0.1429], ["Ba", "3a", 0, 0, 0], ["Cd", "6c", 0, 0, 0.4378], ["Ge", "6c", 0, 0, 0.2474]], "relaxed_in": "r²SCAN", "starting_structure": "a calculated one from the Open Quantum Materials Database"}, "ground_state": {"method": "r²SCAN", "program": "our DFT code", "energy_above_hull_meV_per_atom": 0, "magnetic_order": "none"}, "notes_on_the_results": {"notes": ["Within 1.5 eV of the Fermi level the density of states, per eV and atom and averaged over about 0.1 eV, is highest (0.86) at −0.85 eV. It stays above half of that from −1.38 to −0.63 eV. Within 1.5 eV of the Fermi level it is lowest (0.15) at +0.65 eV."]}, "run_times": {"this_property": ["Our DFT code, r²SCAN single point with density of states, 2 runs (7 atoms, 9×9×9 k-mesh, 17×17×17 k-mesh for the density of states): 18 to 21 s each on 16 vCPUs (AMD EPYC).", "Of these, the runs added for the analysis of the shells (methods run: r²SCAN) used 4.8 vCPU-minutes.", "Of these, the runs added for the analysis of the Fermi level (methods run: r²SCAN) used 5.6 vCPU-minutes.", "A calculation may also rest on runs that weren't added for it."]}}